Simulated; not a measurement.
{"formula": "Ba2Hf3Se8", "space_group": "C2/m", "property": "relaxed structure and formation energy", "method": {"name": "r²SCAN+rVV10", "program": "dft"}, "notes": ["A learned potential took the relaxation's first steps, and DFT finished it. No distortion of lower symmetry was looked for, except any that an order of spins or orbitals brings, so the crystal may be unstable against one.", "The values with spin–orbit coupling rest on a further run, with no atom moved. All the others leave it out.", "The hull is built from a list of measured and predicted phases of these elements, in the same method. Most of those were relaxed by a learned potential and then loosely by DFT, which in a few left the potential's cell as it was.", "In our tests the cohesive energies of 22 transition metals missed by 0.4 eV per atom on average, and a compound carries its elements' errors in proportion.", "A label such as Hf1 counts that element's sites, in the structure's order.", "The formation energy is relative to bcc Ba, hcp Hf and trigonal Se.", "Our list of phases has no other structure of this formula, so none was compared.", "The gap in r²SCAN+rVV10 is typically 20 to 30% too narrow, by our tests.", "With spin–orbit coupling a gap in r²SCAN+rVV10 is usually too narrow, so it needn't be nearer the real one than the gap without."], "structure": {"cell": {"a": 15.482, "b": 7.836, "c": 6.819, "beta": 107.66}, "sites": [["Ba", "4i", 0.2588, 0, 0.8266], ["Hf", "2a", 0, 0, 0], ["Hf", "4h", 0, 0.2612, 0.5], ["Se", "4i", 0.1001, 0, 0.3955], ["Se", "4i", 0.3896, 0, 0.5417], ["Se", "8j", 0.0988, 0.238, 0.8941]], "relaxed_in": "r²SCAN+rVV10", "before_relaxation": {"source": "a calculated one from the Alexandria database", "space_group": "C2/m", "cell": {"a": 15.642, "b": 7.919, "c": 6.891, "beta": 107.66}, "sites": [["Ba", "4i", 0.259, 0, 0.8262], ["Hf", "2a", 0, 0, 0], ["Hf", "4h", 0, 0.2612, 0.5], ["Se", "4i", 0.099, 0, 0.3948], ["Se", "4i", 0.3908, 0, 0.5417], ["Se", "8j", 0.0987, 0.2365, 0.8928]]}}, "values": {"formation_energy_eV_per_atom": -1.776, "energy_above_hull_meV_per_atom": 75, "cohesive_energy_eV_per_atom": 5.32, "band_gap_eV": 1.61, "gap_is_direct": true, "least_direct_gap_eV": 1.61, "density_g_per_cm3": 6.07, "volume_Å3_per_atom": 30.32, "magnetic_order": "none", "formation_energy_with_spin_orbit_eV_per_atom": -1.774, "band_gap_with_spin_orbit_eV": 1.5, "least_direct_gap_with_spin_orbit_eV": 1.52, "dimensions_of_bonding": 3, "is_polar": false, "nearest_neighbours_Å": {"Hf–Se": 2.61, "Ba–Se": 3.19}, "neighbours": {"Ba": "6 Se at 3.19 to 3.24 Å [BaSe₆ trigonal prism]", "Hf1": "6 Se (4 at 2.65 and 2 at 2.67 Å) [HfSe₆ octahedron, angles 86 to 94°]", "Hf2": "6 Se (2 at 2.61, 2 at 2.67 and 2 at 2.79 Å) [HfSe₆ octahedron, angles 83 to 98°]", "Se1": "3 Hf (1 at 2.67 and 2 at 2.79 Å) and 1 Ba at 3.21 Å", "Se2": "2 Hf at 2.61 Å (92° apart) and 1 Ba at 3.20 Å", "Se3": "2 Hf at 2.65 and 2.67 Å (97° apart) and 2 Ba at 3.19 and 3.24 Å"}, "shortest_distances_of_other_pairs_Å": {"Hf–Hf": 3.74}, "lowest_mixture_of_other_formulas": [{"formula": "BaHfSe3", "space_group": "Pnma", "share_of_atoms": 0.769, "formation_energy_eV_per_atom": -1.942, "structure_is_from": "our own calculations"}, {"formula": "HfSe2", "space_group": "P-3m1", "share_of_atoms": 0.231, "formation_energy_eV_per_atom": -1.545, "structure_is_from": "the Materials Project"}], "energy_above_that_mixture_meV_per_atom": 75}, "notes_on_the_results": {"notes": ["Through its 6 Se, Ba shares edges with 2 Ba and 3 Hf, and corners with 7 Hf. Through its 6 Se, Hf1 shares edges with 2 Ba and 4 Hf, and corners with 6 Ba. Through its 6 Se, Hf2 shares edges with 2 Ba and 4 Hf, and corners with 4 Ba.", "No moments survive from a start with parallel spins.", "The band gap is direct, at Γ. The valence bands are as high at a point near k = (0.6, 0, −0.05), to within 0.01 eV. Here k is in the reciprocal axes of the conventional cell."], "on_the_method": {"known_error": "On compounds with a large volume per atom in our tests, it missed measured formation enthalpies by 0.06 eV per atom and volumes by 1.7% on average. Its competing phases and elements may have used any of our builds. Put on one zero, their energies agreed within 0.13 meV per atom in nine of ten, but about one magnetic run in fifty ended in another state."}}, "run_times": {"relaxation_and_ground_state": ["The learned potential PET-MAD, first guess at the structure, which DFT may not use (13 atoms): 14 s on 4 vCPUs (AMD EPYC).", "r²SCAN+rVV10 single point, 2 runs (13 atoms): 20 s (24 k-points) and 32 s (30 k-points, spin-polarised) on 4 vCPUs (AMD EPYC).", "r²SCAN+rVV10 single point (13 atoms, 120 k-points): 12 s on 16 vCPUs (AMD EPYC).", "r²SCAN+rVV10 relaxation (13 atoms, 30 k-points, 6 steps): 13 s on 16 vCPUs (AMD EPYC).", "r²SCAN+rVV10 single point with band energies, 2 runs (13 atoms, 30 k-points): 10 s (bands at 30 k-points) and 15 s (bands at 78 k-points) on 16 vCPUs (AMD EPYC).", "r²SCAN+rVV10 single point with band energies (13 atoms, 30 k-points, bands at 15 k-points): 27 s on 4 vCPUs (AMD EPYC).", "r²SCAN+rVV10+SOC single point with band energies, 2 runs (13 atoms, 24 k-points): 16 s (bands at 11 k-points) and 30 s (with a search for the band edges over many further k-points) on 16 vCPUs (AMD EPYC).", "Together these used 32 vCPU-minutes."]}}